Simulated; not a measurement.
{"formula": "RbBaUBr6", "space_group": "P-31c", "property": "Bader charges", "method": {"name": "r²SCAN+U (U = 1 eV on uranium), with Bader's analysis of the density", "program": "our DFT code", "known_error": "In our tests on over 100 crystals, our DFT code's and VASP's mean charges of an element differed by 0.01 e in the median, and by about 0.3 e at most, in perchlorates, where our DFT code's match a calculation with all the electrons."}, "notes": ["A Bader charge is not an oxidation state: in a salt it's usually smaller, and in an alloy it also counts how the atoms share the space.", "Our own script averages the atoms' charges, and gives any maximum of the density on a bond between two like atoms of a non-metal or metalloid to those atoms.", "The values leave out spin–orbit coupling.", "The remaining notes are on the crystal's structure and ground state.", "The ground state's moments on uranium are the spins alone, without the orbital moments that spin–orbit coupling brings. The real moments on uranium, and their order, may be quite different, or they may vanish.", "In our tests on UO₂, CeO₂ and CeF₃, the gap in r²SCAN+U was about 1 to 3 eV too narrow (against the measured gaps in Chen and Kaltsoyannis, J. Phys. Chem. C 126, 11426, 2022; Lukens et al., Chemical Science, 2023; and Itoh et al., Journal of Luminescence, 2009).", "With spin–orbit coupling a gap in r²SCAN+U is usually too narrow, so it needn't be nearer the real one than the gap without.", "r²SCAN+U can choose the wrong magnetic order, or give one to a crystal that really has none."], "caution": "The crystal's structure or ground state is in some doubt; see the notes after the results.", "structure": {"cell": {"a": 8.119, "c": 13.901}, "sites": [["Rb", "2b", 0, 0, 0], ["Ba", "2c", "1/3", "2/3", 0.25], ["U", "2d", "2/3", "1/3", 0.25], ["Br", "12i", 0.0276, 0.3781, 0.6304]], "relaxed_in": "r²SCAN+U (U = 1 eV on uranium)", "starting_structure": "a calculated one from the Alexandria database"}, "values": {"mean_charges_e": {"Rb": 0.88, "Ba": 1.58, "U": 2.03, "Br": -0.75}, "mean_basin_volumes_Å3": {"Rb": 30.8, "Ba": 29.2, "U": 22.9, "Br": 46.4}}, "ground_state": {"method": "r²SCAN+U", "program": "our DFT code", "energy_above_hull_meV_per_atom": 54, "magnetic_order": "ferromagnetic", "kind_of_order_is_decided_in_this_method": false}, "notes_on_the_results": {"notes": ["The basins leave out 9% of the cell, where the density is under 0.001 electrons per bohr³.", "The remaining notes are on the crystal's structure and ground state.", "The magnetic order is undecided, since the lowest states are too close to rank with confidence. The spins lie 8.1 Å or more apart and hardly couple, so they would be paramagnetic at all but the lowest temperatures."]}, "run_times": {"this_property": ["Our DFT code, r²SCAN+U single point with Bader charges (18 atoms, 75 k-points, spin-polarised): 63 s on 16 vCPUs (Intel Xeon)."]}}